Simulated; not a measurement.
{"formula": "V2O3", "space_group": "P1", "property": "magnetic ordering temperature, exchange couplings and magnons", "method": {"name": "r²SCAN linear response, with a classical Monte Carlo", "program": "The DFT code and UppASD 6.0.2"}, "notes": ["These values belong to the calculated collinear order, which may well not be the real one, and another order would have others.", "The spins are turned slightly, with all the electrons free to relax, and the energy is mapped on E = −Σ J e·e over pairs of unit vectors, so a positive J favours parallel spins.", "The response leaves out the U with which the crystal was relaxed.", "The model leaves out anisotropy, which can hold a collinear order against a small gain.", "The Curie–Weiss temperature is much rougher than an ordering temperature, and can have the wrong sign where couplings compete.", "A coupling's neighbours are the number of such pairs that an atom of its first site has, on average.", "With the same couplings, quantum spins S would have mean-field and Curie–Weiss temperatures (S + 1)/S times as large as these classical ones.", "An element's sites are numbered as they come in the structure.", "The remaining notes are on the crystal's structure and ground state.", "In our tests on oxides, the gap in r²SCAN with a U missed measured ones by 0.5 eV on average, and was about as often too wide as too narrow.", "r²SCAN+U can choose the wrong magnetic order, or give one to a crystal that really has none.", "With a U, an order of the d orbitals can distort a crystal far more than it really does."], "caution": "Some of these results are doubtful; see the notes after them.", "values": {"neel_temperature_K": null, "mean_field_temperature_K": null, "curie_weiss_temperature_K": 3.0, "model_keeps_the_order": false, "magnon_bandwidth_meV": null, "mean_spins_with_what_they_induce_μB": {"V2": 1.79, "V1": 1.86, "V4": 1.79, "V3": 1.84}, "chief_couplings": [{"pair": "V1–V4", "distance_Å": 2.82, "neighbours": 1, "spins": "parallel", "J_meV": 1.2}, {"pair": "V1–V3", "distance_Å": 2.98, "neighbours": 1, "spins": "opposed", "J_meV": 3.9}, {"pair": "V1–V3", "distance_Å": 3.02, "neighbours": 1, "spins": "parallel", "J_meV": 7.5}, {"pair": "V1–V3", "distance_Å": 3.02, "neighbours": 1, "spins": "opposed", "J_meV": -6.8}, {"pair": "V1–V3", "distance_Å": 3.02, "neighbours": 1, "spins": "parallel", "J_meV": 4.2}, {"pair": "V2–V1", "distance_Å": 2.98, "neighbours": 1, "spins": "opposed", "J_meV": -23.0}, {"pair": "V2–V2", "distance_Å": 2.98, "neighbours": 2, "spins": "opposed", "J_meV": -6.2}, {"pair": "V1–V1", "distance_Å": 2.98, "neighbours": 2, "spins": "opposed", "J_meV": -32.4}, {"pair": "V4–V4", "distance_Å": 2.98, "neighbours": 2, "spins": "opposed", "J_meV": -10.9}, {"pair": "V3–V3", "distance_Å": 2.98, "neighbours": 2, "spins": "opposed", "J_meV": -34.4}, {"pair": "V2–V4", "distance_Å": 3.43, "neighbours": 1, "spins": "parallel", "J_meV": 24.8}, {"pair": "V2–V4", "distance_Å": 3.45, "neighbours": 1, "spins": "parallel", "J_meV": 23.0}, {"pair": "V2–V4", "distance_Å": 3.47, "neighbours": 1, "spins": "opposed", "J_meV": 26.3}, {"pair": "V2–V4", "distance_Å": 3.47, "neighbours": 1, "spins": "opposed", "J_meV": 18.0}]}, "measured": ["Measured on V2O3 (R-3c): Curie-Weiss temperature -600 K (fit above the metal-insulator transition).", "Measured on V2O3 (R-3c): Curie-Weiss temperature -600 K (powder, metallic state, below 400 K).", "Measured on V2O3 (phase not stated): Curie-Weiss temperature -600 K (metallic phase above 168 K, magnetic susceptibility)."], "structure": {"cell": {"a": 2.984, "b": 5.089, "c": 7.014, "alpha": 94.64, "beta": 102.21, "gamma": 90.37}, "sites": [["V", "1a", 0, 0, 0], ["V", "1a", 0.153, 0.4278, 0.324], ["V", "1a", 0.4472, 0.4882, 0.914], ["V", "1a", 0.7965, 0.9592, 0.5875], ["O", "1a", 0.0299, 0.6508, 0.0884], ["O", "1a", 0.2155, 0.1115, 0.4521], ["O", "1a", 0.4048, 0.8348, 0.8028], ["O", "1a", 0.5562, 0.2244, 0.1262], ["O", "1a", 0.7125, 0.6168, 0.4533], ["O", "1a", 0.8945, 0.2654, 0.8008]], "relaxed_in": "r²SCAN+U (U = 1 eV on V)", "starting_structure": "a calculated one from the Open Quantum Materials Database"}, "ground_state": {"method": "r²SCAN+U", "program": "dft", "energy_above_hull_meV_per_atom": 60, "magnetic_order": "antiferromagnetic", "kind_of_order_is_decided_in_this_method": false}, "notes_on_the_results": {"notes": ["In this calculation it is an insulator.", "All of one atom's couplings add up to: V2 +50.5, V1 +121, V4 +36.4, V3 +87.1 meV. In such a sum each counts as positive where it favours this order. The model fades them out between 7 and 14 Å, and each sum is of the faded ones, though the chief couplings are given whole. Couplings that aren't listed change these sums markedly. In the model, parallel spins lie 35 meV per spin above this order, with the structure held.", "Cooled in UppASD, the model ends in a spiral or canted state, 5.9 meV per spin below this order. That gain is 13.9% of the cooled state's energy. In that state the V4–V4 pairs at 2.98 Å that are opposed in this order have a mean cosine of +0.95, and the V2–V4 pairs at 3.47 Å that are opposed in this order have a mean cosine of +0.95.", "In a classical Monte Carlo (UppASD) the cooled state orders at 127 K, against 358 K in mean field. Since that state isn't the collinear order that was calculated, neither of its temperatures is given as a value. Couplings from small turns may not hold so far from the calculated order, so they suggest only that turning some spins would lower it.", "The response is on a k-mesh of 144 points, with a smearing of 0.05 eV.", "The remaining notes are on the crystal's structure and ground state.", "The crystal's structure is within 0.1 Å of space group Cm.", "The crystal's relaxation began in space group Cm with 10 atoms in the primitive cell, and didn't keep that symmetry.", "The crystal lies 60 meV per atom above another structure of this formula, a measured one (COD 1532125) in space group C2/c.", "The magnetic order is undecided, since the lowest states are too close to rank with confidence.", "In rougher runs, whose k-points may differ, another magnetic order lies level with the one that is given, and has a gap in r²SCAN+U that is about 0.4 eV narrower.", "Against the structure on which the magnetic orders were first compared, the lowest one's relaxation strains the crystal by up to 1.6% and shifts atoms by up to 0.06 Å."]}, "run_times": {"this_property": ["r²SCAN single point (20 atoms, 90 k-points, spin-polarised, light settings): 26 s on 16 vCPUs (AMD EPYC).", "r²SCAN single point with exchange couplings (20 atoms, 144 k-points, spin-polarised): 18 min on 16 vCPUs (Intel Xeon).", "UppASD, classical Heisenberg Monte Carlo temperature scan with the model's ground state (8 spins and 1,800 couplings per cell, supercells of some thousands of spins): 7.1 min on 2 vCPUs (AMD EPYC).", "Together these used 5.1 vCPU-hours."]}}